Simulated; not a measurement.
{"material": "Al0.67Sc0.33N with O on 12.5% of the anion sites and compensating vacancies on 4.17% of the cation sites, stress-free", "series": ["Wurtzites with 6 O on anion sites and 2 cation vacancies, in a cell of 48 formula units, stress-free: the host changes", "Al0.67Sc0.33N with 3n O on anion sites and n cation vacancies, in a cell of 48 formula units, stress-free: the number n changes"], "method": "Plane-wave PAW DFT in our DFT code, with static nuclei, in a neutral periodic cell of 48 formula units, Al30Sc16N42O6. Structures were searched with the learned potential PET-MAD, which also proposed the steps, and relaxed on r²SCAN+rVV10's forces at the k-point (¼, ¼, ¼). Values in r²SCAN, PBEsol and LDA are each relaxed again in that functional, on its own lattice, and HSE06's are single points on the r²SCAN+rVV10 structures. Energies, gaps and charges are taken on four k-points that include Γ, after a search for lower electronic states, which also tries spin in the main method, and in the others if the gap is narrow. A gap is between the last filled and the first empty level there, a defect's included. The smooth cutoff is centred at 570 eV, or 510 eV in HSE06. The cell's size and c/a are free, and it keeps its hexagonal shape. The cations are in one fixed quasi-random arrangement. Coordinations are Hoppe's effective ones, with their weighted bond lengths. The dopants' and vacancies' sites aren't searched again in the reversed state, so it can differ in energy. Uniform reversal is a climbing elastic band on which the columns of atoms along c are held in step. The atoms are otherwise free. A barrier is its top over the starting state. That top wasn't tested for a second unstable direction, so a lower way may lie beside it. The polarisation is half the charge that a reversal moves along c, by Berry phases. Those phases, and the images' and the reversed state's energies, are at (¼, ¼, ¼). The steepest slope is the field along c at which the band's own path would run downhill throughout. Nothing is relaxed in a field, so it only estimates the intrinsic coercive field. Real films switch by nuclei and moving walls, at lower fields. The free path holds no atoms, and its barrier depends on the cell's size. It was searched with PET-MAD, on which its way between the saddles rests. The other methods have only the saddle that is highest in the main one.", "known_errors": ["The checks against measurements give mean differences, for r²SCAN+rVV10 unless another method is named. Our marks were set beforehand. A value's is in brackets, and changes between compositions or stresses have to be within 50% of their size, with 80% going the right way.", "The polarisation, against the remanent one of AlScN, AlBN, AlYN, AlGdN, GaScN and ZnMgO films: 7% off on 15 values (mark 10%); the changes are 37% off; 6 of 6 go the right way. This met our marks.", "The steepest slope of a uniform reversal's energy against its polarisation, in stress-free cells, against alloy films' coercive fields: 4.0 times as large on 9 values (mark 50%). This missed our marks. In clamped AlScN it's 6 times. Films switch by nuclei and moving walls.", "That slope's relative changes, against those of coercive fields: the changes are 39% off; 12 of 14 go the right way. This met our marks.", "Barriers have no measured values. Other dopants weren't checked, nor the effects of vacancies.", "VASP's r²SCAN+rVV10 differs by 1% on 6 barriers (of 228 meV per formula unit on average).", "In undoped crystals, on 24 barriers (of 409 meV per formula unit on average), the differences from the RPA are 3% for r²SCAN+rVV10, 4% for r²SCAN, 8% for PBEsol, 4% for LDA and 2% for HSE06.", "The free path is searched twice, the second time harder, and the lower sound one is kept. ", "Our DFT code warns that the Berry phases' mesh is coarse, but 2×2×4 k-points changed 7 polarisations by 0.2% at most.", "Another quasi-random arrangement of the dopants changed 12 uniform barriers by 4% on average, and 19 meV per formula unit at most."], "starting_state": {"r²SCAN+rVV10": {"a_A": 3.271, "c_A": 4.958, "c_over_a": 1.516, "mean_u": 0.4042, "least_and_most_buckling_of_a_column_A": [0.02, 0.63], "volume_per_cation_site_A3": 22.97, "by_element": {"Al": {"coordination": 4.0, "bond_A": 1.898, "bader_charge_e": 2.5}, "Sc": {"coordination": 4.0, "bond_A": 2.067, "bader_charge_e": 1.91}, "N": {"coordination": 3.8, "bond_A": 1.941, "bader_charge_e": -2.3}, "O": {"coordination": 2.8, "bond_A": 1.922, "bader_charge_e": -1.52}}}, "gap_eV": {"r²SCAN+rVV10": 3.56, "HSE06": 4.5}}, "uniform_reversal": {"by the layered hexagonal structure": {"motion": "Each buckled layer flattens, and buckles the other way.", "barrier_meV_per_formula_unit": {"r²SCAN+rVV10": 96.2, "r²SCAN": 105.3, "PBEsol": 70.1, "LDA": 63.4, "HSE06": 98.8}, "polarisation_uC_per_cm2": {"r²SCAN+rVV10": 100.8, "r²SCAN": 101.6, "PBEsol": 99.0, "LDA": 99.2}, "steepest_slope_as_a_field_there_and_back_MV_per_cm": {"r²SCAN+rVV10": [13.4, 12.8], "r²SCAN": [14.5, 14.2], "PBEsol": [9.8, 9.5], "LDA": [9.1, 8.6]}, "reversed_state's_energy_meV_per_formula_unit": {"r²SCAN+rVV10": 21.6, "r²SCAN": 21.1, "PBEsol": 20.8, "LDA": 22.0}, "r²SCAN+rVV10": {"anions'_mean_travel_against_the_cations_A": 1.008, "effective_charge_of_an_anion_over_that_travel_e": -2.87, "images": {"charge_switched_uC_per_cm2": [0.0, 6.8, 15.6, 28.4, 46.4, 71.4, 107.1, 133.8, 157.8, 175.3, 187.5, 195.7, 201.6], "energy_meV_per_formula_unit": [0.0, 5.3, 20.3, 44.6, 70.8, 85.4, 89.4, 95.9, 85.2, 62.4, 40.6, 26.6, 21.6], "largest_force_left_eV_per_A": 0.04}}, "top": {"r²SCAN+rVV10": {"a_A": 3.4, "c_A": 4.39, "c_over_a": 1.291, "mean_u": 0.5344, "least_and_most_buckling_of_a_column_A": [-0.3, -0.05], "volume_per_cation_site_A3": 21.97, "by_element": {"Al": {"coordination": 4.1, "bond_A": 1.936, "bader_charge_e": 2.51}, "Sc": {"coordination": 4.6, "bond_A": 2.089, "bader_charge_e": 1.9}, "N": {"coordination": 4.1, "bond_A": 1.981, "bader_charge_e": -2.29}, "O": {"coordination": 3.1, "bond_A": 1.953, "bader_charge_e": -1.57}}}, "gap_eV": {"r²SCAN+rVV10": 2.42, "HSE06": 3.29}}}}, "lowest_free_path_found": {"search": "PET-MAD relaxed 10 paths, towards 1 reversed state. The one that was kept, by its r²SCAN+rVV10 top, began as the route by the layered hexagonal structure, taken by single columns. It has 19 high summits in PET-MAD, of which r²SCAN+rVV10 refined 1.", "barrier_meV_per_formula_unit": {"r²SCAN+rVV10": 67.0, "r²SCAN": 64.7, "PBEsol": 63.8, "LDA": 64.5, "HSE06": 64.7}, "r²SCAN+rVV10": {"barrier_eV_per_cell": 3.22, "barrier_over_the_lowest_uniform_one": 0.7, "columns_at_the_top": {"under a fifth of the way": 6, "on their way": 2, "over four fifths of the way": 16}}, "top": {"r²SCAN+rVV10": {"a_A": 3.277, "c_A": 4.996, "c_over_a": 1.524, "mean_u": 0.5441, "least_and_most_buckling_of_a_column_A": [-0.63, 0.65], "volume_per_cation_site_A3": 23.23, "by_element": {"Al": {"coordination": 3.9, "bond_A": 1.89, "bader_charge_e": 2.5}, "Sc": {"coordination": 4.0, "bond_A": 2.065, "bader_charge_e": 1.91}, "N": {"coordination": 3.7, "bond_A": 1.938, "bader_charge_e": -2.29}, "O": {"coordination": 2.8, "bond_A": 1.893, "bader_charge_e": -1.55}}}, "gap_eV": {"r²SCAN+rVV10": 3.25, "HSE06": 4.13}}}, "changes": {"from": "AlN with Sc on 33.3% of the cation sites, stress-free", "the barrier to uniform reversal by the layered hexagonal structure, in meV per formula unit": {"r²SCAN+rVV10": 14.4, "r²SCAN": 14.1, "PBEsol": 17.4, "LDA": 17.4, "HSE06": 18.5, "methods_agree_on_the_sign": "yes"}, "the barrier on the lowest free path found, in meV per formula unit": {"r²SCAN+rVV10": 7.0, "r²SCAN": 6.6, "HSE06": 7.8, "methods_agree_on_the_sign": "yes"}, "the polarisation that reverses by the layered hexagonal structure, in μC/cm²": {"r²SCAN+rVV10": -9.7, "r²SCAN": -9.7, "PBEsol": -9.4, "LDA": -9.4, "methods_agree_on_the_sign": "yes"}}, "r²SCAN+rVV10_structure_at_the_top_by_the_layered_hexagonal_structure": {"cell_A": [[10.199, 0.0, 0.0], [0.0, 11.777, 0.0], [0.0, 0.0, 8.779]], "fractional_positions": {"Al": "0.9968 0.0082 0.9636; 0.1617 0.2510 0.9650; 0.9970 0.1629 0.2125; 0.9953 0.0082 0.4690; 0.1565 0.2514 0.4665; 0.9928 0.1648 0.7196; 0.1621 0.9315 0.2190; 0.9941 0.4977 0.4597; 0.9877 0.6686 0.7011; 0.1567 0.9194 0.7095; 0.3293 0.1667 0.2121; 0.5000 0.4150 0.2171; 0.5025 0.2488 0.4616; 0.3344 0.4965 0.9575; 0.5068 0.7440 0.9591; 0.5042 0.9173 0.2188; 0.5073 0.7524 0.4736; 0.5091 0.9155 0.7136; 0.8326 0.2493 0.9571; 0.6715 0.1632 0.2280; 0.6699 0.9986 0.4632; 0.8354 0.2469 0.4747; 0.6711 0.1626 0.7065; 0.8310 0.4171 0.7079; 0.6681 0.5019 0.9635; 0.8369 0.9264 0.2273; 0.6687 0.4978 0.4695; 0.8345 0.7521 0.4614; 0.6761 0.6701 0.7082; 0.8351 0.9183 0.7059", "Sc": "0.1685 0.4087 0.2210; 0.0049 0.4948 0.9584; 0.1568 0.7532 0.9722; 0.1508 0.7512 0.4574; 0.3321 0.9940 0.9686; 0.5064 0.2501 0.9799; 0.3357 0.0012 0.4675; 0.3305 0.1686 0.7221; 0.5134 0.4142 0.7220; 0.3407 0.6671 0.2184; 0.3257 0.4899 0.4836; 0.3340 0.6764 0.7176; 0.6730 0.9990 0.9719; 0.8268 0.4064 0.2199; 0.8386 0.7518 0.9735; 0.6669 0.6662 0.2264", "N": "0.9983 0.0057 0.2386; 0.1614 0.2322 0.2301; 0.9985 0.1681 0.4932; 0.1471 0.4100 0.4705; 0.9944 0.0020 0.7298; 0.9955 0.1716 0.9753; 0.1821 0.4093 0.9829; 0.9817 0.6567 0.4912; 0.1521 0.9268 0.4786; 0.1485 0.7583 0.7261; 0.9989 0.6602 0.9783; 0.1505 0.9287 0.9890; 0.3377 0.0025 0.2306; 0.5000 0.2470 0.2356; 0.3295 0.1818 0.4819; 0.5125 0.4083 0.4857; 0.3336 0.9865 0.7284; 0.5147 0.2395 0.7346; 0.3226 0.1710 0.9835; 0.5027 0.4271 0.9844; 0.3442 0.4931 0.2411; 0.5037 0.7611 0.2432; 0.3381 0.6729 0.4837; 0.5145 0.9134 0.4853; 0.5175 0.7545 0.7271; 0.3424 0.6613 0.9783; 0.5042 0.9010 0.9850; 0.6661 0.0003 0.2393; 0.8362 0.2342 0.2442; 0.6668 0.1637 0.4776; 0.8324 0.4135 0.4858; 0.6729 0.0005 0.7257; 0.8305 0.2500 0.7240; 0.6816 0.1698 0.9938; 0.8220 0.4088 0.9755; 0.6559 0.4928 0.2410; 0.6714 0.6658 0.4830; 0.8358 0.9194 0.4762; 0.6809 0.5094 0.7290; 0.8316 0.7581 0.7249; 0.6620 0.6604 0.9827; 0.8480 0.9244 0.9954", "O": "0.1491 0.2327 0.7408; 0.9946 0.4898 0.2339; 0.1829 0.7772 0.2298; 0.9717 0.5112 0.7248; 0.3454 0.5050 0.7367; 0.8242 0.7726 0.2451"}}, "run_times": ["one route's r²SCAN+rVV10 relaxations and elastic bands in our DFT code, with starts and steps from PET-MAD (94 atoms): 844 s on 8 vCPUs (AMD EPYC).", "a search for paths with PET-MAD, and its r²SCAN+rVV10 saddles in our DFT code, 2 runs (94 atoms): 2,297 to 4,591 s each on 16 vCPUs (AMD EPYC).", "r²SCAN+rVV10 single points in our DFT code, with a search for lower electronic states and Bader charges (94 atoms): 522 s on 16 vCPUs (AMD EPYC).", "the phases, bands and saddle relaxed again in r²SCAN, in our DFT code, with steps from PET-MAD (94 atoms): 652 s on 8 vCPUs (AMD EPYC).", "r²SCAN single points in our DFT code, with a search for lower electronic states (94 atoms): 197 s on 16 vCPUs (AMD EPYC).", "the phases, bands and saddle relaxed again in PBEsol, in our DFT code, with steps from PET-MAD (94 atoms): 528 s on 8 vCPUs (AMD EPYC).", "PBEsol single points in our DFT code, with a search for lower electronic states (94 atoms): 64 s on 16 vCPUs (AMD EPYC).", "the phases, bands and saddle relaxed again in LDA, in our DFT code, with steps from PET-MAD (94 atoms): 512 s on 8 vCPUs (AMD EPYC).", "LDA single points in our DFT code, with a search for lower electronic states (94 atoms): 63 s on 16 vCPUs (AMD EPYC).", "HSE06 single points in our DFT code, with a search for lower electronic states (94 atoms): 45 s on one H200.", "r²SCAN+rVV10 single points in our DFT code, with a search for lower electronic states and Berry phases (94 atoms): 201 s on 16 vCPUs (AMD EPYC).", "r²SCAN single points in our DFT code, with a search for lower electronic states and Berry phases (94 atoms): 287 s on 16 vCPUs (AMD EPYC).", "PBEsol single points in our DFT code, with a search for lower electronic states and Berry phases (94 atoms): 86 s on 16 vCPUs (AMD EPYC).", "LDA single points in our DFT code, with a search for lower electronic states and Berry phases (94 atoms): 74 s on 16 vCPUs (AMD EPYC)."]}